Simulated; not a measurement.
{"formula": "MgRh2Sn", "space_group": "Fm-3m", "property": "relaxed structure and formation energy", "method": {"name": "r²SCAN", "program": "dft", "known_error": "On alloys and other crystals with few anions or none in our tests, it missed measured formation enthalpies by 0.05 eV per atom and volumes by 1.5% on average. Its competing phases and elements may have used one too. Put on one zero, their energies agreed within 0.13 meV per atom in nine of ten, but about one magnetic run in fifty ended in another state."}, "notes": ["A learned potential took the relaxation's first steps, and DFT finished it. No distortion of lower symmetry was looked for, except any that an order of spins or orbitals brings, so the crystal may be unstable against one.", "The values with spin–orbit coupling rest on a further run, with no atom moved. All the others leave it out.", "The hull is built from a list of measured and predicted phases of these elements, in the same method. Most of those were relaxed by a learned potential and then loosely by DFT, which in a few left the potential's cell as it was.", "In our tests the cohesive energies of 22 transition metals missed by 0.4 eV per atom on average, and a compound carries its elements' errors in proportion.", "The states at the Fermi level are averaged over about 0.1 eV.", "The formation energy is relative to hcp Mg, fcc Rh and grey Sn.", "Our list of phases has no other structure of this formula, so none was compared.", "The relaxed crystal is itself among the listed phases, one from the Materials Project.", "r²SCAN puts grey tin, the reference for Sn, about 0.1 eV per atom too far below white tin, the metal (against the real difference in Mehl et al., arXiv:2010.07168). So a metal's formation energy can be about 0.1 eV too high for each Sn atom, as our fit to measured intermetallics also finds, with a wide scatter. That changes its energy above the hull only where elemental Sn is a competing phase."], "structure": {"cell": {"a": 6.284}, "sites": [["Mg", "4a", 0, 0, 0], ["Rh", "8c", 0.25, 0.25, 0.25], ["Sn", "4b", 0.5, 0.5, 0.5]], "relaxed_in": "r²SCAN", "before_relaxation": {"source": "a calculated one from the Open Quantum Materials Database", "space_group": "Fm-3m", "cell": {"a": 6.341}, "sites": [["Mg", "4a", 0, 0, 0], ["Rh", "8c", 0.25, 0.25, 0.25], ["Sn", "4b", 0.5, 0.5, 0.5]]}}, "values": {"formation_energy_eV_per_atom": -0.668, "energy_above_hull_meV_per_atom": 0, "cohesive_energy_eV_per_atom": 4.63, "band_gap_eV": 0.0, "states_at_fermi_level_per_eV_per_atom": 0.4, "unenhanced_sommerfeld_coefficient_mJ_per_K2_per_mol_of_atoms": 0.95, "density_g_per_cm3": 9.34, "volume_Å3_per_atom": 15.51, "magnetic_order": "none", "formation_energy_with_spin_orbit_eV_per_atom": -0.664, "band_gap_with_spin_orbit_eV": 0.0, "states_at_fermi_level_with_spin_orbit_per_eV_per_atom": 0.39, "dimensions_of_bonding": 3, "is_polar": false, "nearest_neighbours_Å": {"Mg–Rh": 2.72, "Rh–Sn": 2.72}, "neighbours": {"Mg": "8 Rh at 2.72 Å and 6 Sn at 3.14 Å", "Rh": "4 Sn at 2.72 Å, 4 Mg at 2.72 Å and 6 Rh at 3.14 Å", "Sn": "8 Rh at 2.72 Å and 6 Mg at 3.14 Å"}, "lowest_mixture_of_other_formulas": [{"formula": "Mg2Rh3Sn", "space_group": "P-3m1", "share_of_atoms": 0.75, "formation_energy_eV_per_atom": -0.664, "structure_is_from": "OQMD"}, {"formula": "RhSn", "space_group": "Pnma", "share_of_atoms": 0.25, "formation_energy_eV_per_atom": -0.488, "structure_is_by_analogy": true}], "energy_above_that_mixture_meV_per_atom": -48}, "notes_on_the_results": {"notes": ["The RhSn in the mixture lies 27 meV per atom below a measured form, which is in space group P2_13 (COD 1538742).", "No lower state came from starting with parallel spins. The first, coarse run had moments, which died in the relaxation."]}, "run_times": {"relaxation_and_ground_state": ["The learned potential PET-MAD, first guess at the structure, which DFT may not use (4 atoms): 12 s on 4 vCPUs (AMD EPYC).", "r²SCAN single point, 4 runs (4 atoms): from 6 s (8×8×8 k-mesh, spin-polarised, light settings) to 9 s (5×5×5 k-mesh, spin-polarised) on 4 vCPUs (AMD EPYC), summing to 31 s.", "r²SCAN relaxation, 3 runs (4 atoms, 4 steps): from 10 s to 15 s (both of those: 9×9×9 k-mesh, spin-polarised) on 4 vCPUs (AMD EPYC), summing to 39 s.", "r²SCAN single point with band energies (4 atoms, 9×9×9 k-mesh, bands at 132 k-points): 8 s on 4 vCPUs (AMD EPYC).", "r²SCAN single point with density of states (4 atoms, 13×13×13 k-mesh): 15 s on 4 vCPUs (AMD EPYC).", "r²SCAN+SOC single point with density of states (4 atoms, 13×13×13 k-mesh): 8 s on 16 vCPUs (AMD EPYC).", "Together these used 9.1 vCPU-minutes."]}}